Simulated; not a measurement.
{"fragment": "SiCl2I", "formula": "SiCl2I", "face": "NiSi₂(111)", "about": "Part of a network of reactions for the thermal atomic layer deposition of NiSi2 on itself. The slab was cut from the crystal at rev-vdW-DF2's lattice (a = 5.437 Å), and is 10.9 Å thick, with its lowest 50% of atoms held and Si outermost. In rev-vdW-DF2 it had the lowest surface energy of 18 endings of 9 low-index faces that aren't polar, each in its smallest cell, at chemical potentials midway between those of the film's equilibria with its two neighbouring solids. In rev-vdW-DF2's tests of this slab with Cl, CO and an adatom, a finer k-mesh than the energies' moved an energy of adsorption by up to 0.02 eV (2.5%), a wider cell (where the site was the same) by 0.009 eV (1.1%), and more held layers by 0.01 eV (1.2%), where the percentages are of those energies' mean size.", "method": "Plane-wave PAW DFT. rev-vdW-DF2 made the structures and vibrations, from starts that learned potentials proposed, and r²SCAN+rVV10, optB88-vdW and RPBE are single points on those structures. optB88-vdW is close kin to rev-vdW-DF2, so their agreement shows little, and RPBE has no dispersion, so it binds large fragments too weakly. A star marks what is adsorbed. Each fragment is alone in its cell on a clean face, where a film that grows is crowded and rough. Energies are electronic, with no zero-point energy unless they say so. The slab is Ni36Si72, with its lowest 54 atoms held, in a cell of 1.15 nm² by 27.5 Å, with a dipole correction. Its k-mesh is 2×2 shifted for structures and 3×3 shifted for energies, which are extrapolated from a Gaussian smearing of 0.2 eV. Each energy had a search for lower electronic states. rev-vdW-DF2's also tested for a magnet, and the other methods have spin only where it found one. Free molecules and solids were relaxed in rev-vdW-DF2 too, in cells and meshes of their own, and each method has one cutoff for them and the slab. Atoms count as bonded within 1.22 times the sum of their covalent radii plus 0.1 Å, and hollows of different stacking aren't told apart. Wavenumbers are with the slab held still, so by the reduced mass the stretch of a bond to one of its atoms is too low, by up to about half where that atom is much the lighter.", "search": "The learned potential PET-MAD relaxed 112 starts, which were made by docking it at random sites. It then tried 64 changes to the lowest. Another learned potential relaxed 144 more starts. DFT relaxed 2 of the proposed structures.", "known_errors": ["Against 9 binding energies of H, O and small molecules on Ru, Rh and Ir, derived from measurements, the mean absolute error was 0.33 eV (29% of the mean size) in rev-vdW-DF2, 0.49 (43%) in r²SCAN+rVV10, 0.33 (29%) in optB88-vdW and 0.29 (25%) in RPBE. In rev-vdW-DF2, all of them were too strong. RPBE's error is mostly that of NH₃ and two alkanes, which it binds too weakly or not at all. In rev-vdW-DF2, 7 differences between them of over 0.2 eV (0.61 on average) were 25% off, and 100% had the right sign. So rev-vdW-DF2 missed our pass mark (0.2 eV and 25%, with differences under 50% off and 85% right in sign). Trends between faces are barely tested. No measured case had a halogen, a precursor or a large ligand, or was on Mo or a compound.", "A random 75 early fragments were searched again, about three times as hard and from another seed. In rev-vdW-DF2 that found a state over 0.1 eV lower (3% of a mean formation energy) in 6 of them, by at most 0.8 eV. The larger ones among them had had about 50 to 65 starts on PET-MAD, where later ones have 112."], "first_starts_that_became_something_else_on_PET-MAD": {"SiClI* + Cl*": 13, "SiCl2* + I*": 11, "SiCl* + Cl* + I*": 1}, "formation_energy_eV": {"reaction": "2 HCl(g) + SiH4(g) + HI(g) → SiCl2I* + 3.5 H2(g)", "rev-vdW-DF2": -3.32, "r²SCAN+rVV10": -3.47, "optB88-vdW": -3.47, "RPBE": -2.22, "range": "1.25 eV, 40% of their mean size (0.15 eV without RPBE)", "signs": "agree"}, "in_rev-vdW-DF2": {"bonded": "Si to 1 Si", "bonds_to_the_slab_Å": {"Si2–Si(s)": [2.35]}, "own_bonds_Å": {"Cl1–Si2": 2.07, "Si2–Cl3": 2.07, "Si2–I4": 2.48}, "bader_charge_e": -0.24, "bader_charges_e": {"Cl1": -0.73, "Si2": 1.66, "Cl3": -0.73, "I4": -0.43}, "work_function_eV": {"clean": 4.74, "with_it": 4.95}, "largest_move_of_a_slab_atom_Å": 0.03, "wavenumbers_cm-1": "16 24 29 54 91 102 132 134 229 376 490 525", "structure_Å": "Cl1 0.00 0.00 3.07; Si2 1.67 0.98 2.33; Cl3 3.34 0.00 3.07; I4 1.67 3.29 3.24; Si(s) 1.68 1.00 -0.02"}, "run_times": ["a search for a fragment's poses with the learned potential PET-MAD (112 atoms): 668 s on 16 vCPUs (Intel Xeon).", "relaxations with a learned potential, and not DFT (112 atoms): 16 s on one shared H100.", "rev-vdW-DF2 relaxation of a slab, 3 runs (108 to 112 atoms): 33 to 194 s each on 16 vCPUs (AMD EPYC, Intel Xeon).", "rev-vdW-DF2 single point on a slab, with a search for lower electronic states, 3 runs (108 to 112 atoms): 26 to 338 s each on 16 vCPUs (AMD EPYC).", "r²SCAN+rVV10 single point on a slab, with a search for lower electronic states, 2 runs (108 to 112 atoms): 128 to 270 s each on 16 vCPUs (AMD EPYC, Intel Xeon).", "optB88-vdW single point on a slab, with a search for lower electronic states, 2 runs (108 to 112 atoms): 47 to 74 s each on 16 vCPUs (AMD EPYC).", "RPBE single point on a slab, with a search for lower electronic states, 2 runs (108 to 112 atoms): 45 to 150 s each on 16 vCPUs (AMD EPYC, Intel Xeon).", "rev-vdW-DF2 force constants of an adsorbate by finite differences in the DFT code (112 atoms): 1,640 s on 16 vCPUs (Intel Xeon)."]}